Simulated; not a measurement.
{"formula": "LaAg2MnCl8", "space_group": "P-1", "property": "orbital make-up of the electronic states", "method": {"name": "r²SCAN+U+rVV10 (U = 1.7 eV on Mn), with Löwdin's projections of the states", "program": "our DFT code", "known_error": "In our tests on eleven compounds of Cr to Ni, VASP's U, which acts on other orbitals than our DFT code's, gave the d states 1 to 9 points more of the valence edge, in one made the lowest empty state another band's, and moved the d states' centre up by up to 0.4 eV and the anion's p down by up to 0.6 in the five where those were compared, while another choice of orbitals often changes a share by 10 to 60% of itself."}, "notes": ["Our DFT code projects the states on free atoms' orbitals, made orthogonal by Löwdin's method, and our own script averages over energy, so counts and shares are approximate.", "A shell's centre is the mean energy of the middle 80% of its filled states, over all its element's atoms, and its marks are the means around their 10% and 90% points. Its count includes its share of the bonds, so a formally empty shell has one too.", "Energies are from the valence-band top, and states are counted down to −12 eV, or −17 for La 5d and Cl 3p. A shell may have gaps between its marks, so its centre is a mean and needn't be a level. Weight in a distant band can pull a mark far out, and the centre too.", "The U lowers the filled states of the shell that it acts on and raises the empty ones, so these figures depend on its size.", "The shares of the highest filled and the lowest empty state are means over any states that are degenerate with them. Those within 0.3 eV can differ, since a flatter band nearby can outweigh that state.", "The rest of the states lies in shells that aren't named, such as most elements' outer s, or in no orbital, as between the atoms. Most metals' empty p shells aren't projected on, so their neighbours' counts and shares take in part of that weight.", "The d shell of La is wide enough to take in part of the neighbours' states, so its weight in the filled states can be too high.", "The f shell of La is empty in the free atom, so its count is mixed in from other states, and its weight in the filled states depends much on the projection.", "The remaining notes are on the crystal's structure and ground state.", "In our tests on five chlorides and bromides, the gap in r²SCAN with a U was up to 1.5 eV too narrow.", "r²SCAN+U+rVV10 can choose the wrong magnetic order, or give one to a crystal that really has none."], "caution": "The crystal's structure or ground state is in some doubt; see the notes after the results.", "values": {"filled_shells": {"Ag 4d": {"electrons_per_atom": 9.9, "centre_eV": -1.61, "lower_mark_eV": -3.3, "upper_mark_eV": -0.4}, "La 5d": {"electrons_per_atom": 1.5, "centre_eV": null, "lower_mark_eV": null, "upper_mark_eV": -1.4}, "La 4f": {"electrons_per_atom": 0.2, "centre_eV": -1.9, "lower_mark_eV": -3.3, "upper_mark_eV": -0.5}, "Mn 3d": {"electrons_per_atom": 5.1, "centre_eV": -4.04, "lower_mark_eV": -5.0, "upper_mark_eV": -1.8}, "Cl 3p": {"electrons_per_atom": 5.5, "centre_eV": -2.55, "lower_mark_eV": -4.1, "upper_mark_eV": -0.7}}, "shares_within_0.3_eV_of_the_valence_band_top_percent": {"Cl 3p": 51, "Ag 4d": 44, "Mn 3d": 2, "La 5d": 1, "the rest": 2}, "shares_within_0.3_eV_of_the_conduction_band_bottom_percent": {"Cl 3p": 57, "Mn 3d": 33, "Ag 4d": 5, "La 5d": 1, "the rest": 3}, "shares_of_the_highest_filled_state_percent": {"Cl 3p": 53, "Ag 4d": 42, "Mn 3d": 1, "La 4f": 1, "the rest": 2}, "shares_of_the_lowest_empty_state_percent": {"Cl 3p": 57, "Mn 3d": 34, "Ag 4d": 7, "the rest": 3}, "other_spins_edge_below_the_valence_band_top_eV": 0.06, "other_spins_edge_above_the_conduction_band_bottom_eV": 2.5, "top_and_bottom_have_opposite_spins": false}, "structure": {"cell": {"a": 6.119, "b": 6.42, "c": 8.109, "alpha": 88.91, "beta": 107.95, "gamma": 102.63}, "sites": [["Ag", "2i", 0.2465, 0.5235, 0.7761], ["La", "1a", 0, 0, 0], ["Mn", "1b", 0, 0, 0.5], ["Cl", "2i", 0.2125, 0.8688, 0.3424], ["Cl", "2i", 0.2221, 0.3377, 0.5013], ["Cl", "2i", 0.2924, 0.9368, 0.8016], ["Cl", "2i", 0.2593, 0.4147, 0.0845]], "relaxed_in": "r²SCAN+U+rVV10 (U = 1.7 eV on Mn)", "starting_structure": "a calculated one from the Alexandria database"}, "ground_state": {"method": "r²SCAN+U+rVV10", "program": "our DFT code", "energy_above_hull_meV_per_atom": 95, "magnetic_order": "ferromagnetic", "kind_of_order_is_decided_in_this_method": false}, "notes_on_the_results": {"notes": ["Part of La 5d lies far down, among the s bands, which pull its lower mark down to −14.7 eV, and can pull its centre too, which comes out at −4.66 eV, so neither is given as a value.", "The remaining notes are on the crystal's structure and ground state.", "The magnetic order is undecided, since the lowest states are too close to rank with confidence.", "The electrons with a U may settle in several states, and this is the lowest that a search found in this cell."]}, "run_times": {"this_property": ["Our DFT code, r²SCAN+U+rVV10 single point with density of states (12 atoms, 100 k-points, 720-point k-mesh for the density of states, spin-polarised): 64 s on 16 vCPUs (AMD EPYC)."]}}